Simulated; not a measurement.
{"formula": "V4WIr5", "space_group": "P4/mmm", "property": "a calculation that gave no result", "of": {"calculation": "a Mössbauer calculation", "settings": {"element": "Ir"}}, "method": {"name": "a Mössbauer calculation, for the crystal as relaxed in r²SCAN", "program": "dft"}, "caution": "The crystal's structure or ground state is in some doubt; see the notes after the results.", "structure": {"cell": {"a": 2.752, "c": 18.408}, "sites": [["V", "2g", 0, 0, 0.2048], ["V", "2g", 0, 0, 0.4016], ["W", "1a", 0, 0, 0], ["Ir", "1d", 0.5, 0.5, 0.5], ["Ir", "2h", 0.5, 0.5, 0.1057], ["Ir", "2h", 0.5, 0.5, 0.3042]], "relaxed_in": "r²SCAN", "starting_structure": "a calculated one from the Alexandria database"}, "ground_state": {"method": "r²SCAN", "program": "dft", "energy_above_hull_meV_per_atom": 44, "magnetic_order": "ferromagnetic", "kind_of_order_is_decided_in_this_method": false}, "notes_on_the_results": {"notes": ["The electrons settled in another state when they were calculated again.", "The remaining notes are on the crystal's structure and ground state.", "The magnetic order is undecided, since the lowest states are too close to rank with confidence. DFT often gives a metal weak moments that the real one lacks, so this one's may not be real."]}, "run_times": {"this_calculation": ["r²SCAN single point with electric field gradients, 3 runs (10 atoms, 2,700 k-points, spin-polarised, 800 eV cutoff): 6.7 to 9.1 min each on 16 vCPUs (AMD EPYC), summing to 24 min."]}}